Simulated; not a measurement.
{"formula": "CaZnSb2", "space_group": "Pnma", "property": "optical response and colour of a metal", "method": {"name": "r²SCAN+rVV10", "program": "dft", "known_error": "In our tests on 21 metals, its reflectance near 633 nm missed the measured one by 4 percentage points in the median, but by 19 to 28 in copper, TiN and AuAl₂, and in an earlier test by 38 in VN."}, "notes": ["The spectrum is that of independent particles, without local fields or spin–orbit coupling. The free electrons' damping isn't calculated, but taken as 0.1 eV. The transitions between bands are smeared by 0.1 eV, and their lifetimes, which would smooth peaks and dips, are left out.", "A reflectance is a flat surface's at normal incidence, and the colour is that of its mirror reflection in daylight. They and ε are means over polarisations. The film is free-standing and has that mean ε, and the sunlight is AM1.5G. The sphere is far smaller than the wavelength, and a value for a range is a mean over photon energy. The dip is the lowest clear local minimum from 390 to 750 nm, and its place is only rough."], "caution": "Some of these results are doubtful; see the notes after them.", "structure": {"cell": {"a": 21.848, "b": 4.303, "c": 4.322}, "sites": [["Ca", "4c", 0.1144, 0.25, 0.2329], ["Zn", "4c", 0.25, 0.25, 0.7331], ["Sb", "4c", 0.0011, 0.25, 0.7261], ["Sb", "4c", 0.3282, 0.25, 0.2334]], "relaxed_in": "r²SCAN+rVV10", "starting_structure": "a guess, made by putting other elements into another crystal's structure, and relaxing or resizing it with learned potentials"}, "values": {"unscreened_plasma_energy_of_free_electrons_eV": null, "polarisation_of_plasmon_and_onset": "none, as they are those of the mean ε", "lowest_plasmon_eV": null, "interband_onset_eV": null, "reflectance_percent": {"450 nm": 51, "550 nm": 37, "633 nm": 38, "650 nm": 39}, "permittivity_at_633_nm": {"ε1": 9.5, "ε2": 8.8}, "dip_in_reflectance": {"wavelength_nm": 550, "reflectance_percent": 37}, "interband_ε2": {"0.5 eV": 50, "0.75 eV": 38, "1 eV": 36, "1.25 eV": 22, "1.5 eV": 11, "2 eV": 9.2, "3 eV": 28, "5 eV": 9.0}, "colour_CIELAB": {"L*": 69, "a*": 5, "b*": -13, "C*": 14}, "sunlight_absorbed_by_an_opaque_piece_percent": 50, "daylight_through_a_10_nm_film_percent": 36, "width_of_hyperbolic_range_eV": 0.0, "absorption_of_a_small_sphere_in_water_um2_per_um3": {"400 to 700 nm": 8.5, "700 to 1350 nm": 5.1}, "mean_interband_ε2_from_800_to_2500_nm": 31}, "ground_state": {"method": "r²SCAN+rVV10", "program": "dft", "energy_above_hull_meV_per_atom": 16, "magnetic_order": "none"}, "notes_on_the_results": {"notes": ["In this method it is a semimetal, whose few free carriers depend on how the Fermi level is smeared. Their plasma energy comes out about 1.3 eV (0.8 along a, 1.8 along b and 1.2 along c), which is too rough to count as a value, and the plasmon gets none either.", "Up to 8 eV, the mean ε₂ of the transitions between bands has local peaks of 50 at 0.5 eV and 28 at 3.0 eV. It is already over 1 at 0.3 eV, the lowest energy that is looked at, so no onset is given.", "At 633 nm, by axis, ε is 21 + 8.4i along a, 3.7 + 7.8i along b and 3.7 + 10i along c. Depending on the polarisation, it reflects 43% along a, 32% along b and 38% along c, a contrast of 11 points.", "Between 0.5 and 5 eV, a small sphere of it in water absorbs with its most prominent peak at 1.84 eV, where its cross-section for each volume is 12 μm² per μm³ and ε is 1.0 + 8.6i for the polarisation that absorbs most. By 5 eV that cross-section has risen further, to 58. The sphere's plasmon needs ε₁ near −3.5 and a small ε₂.", "From 0.66 eV to 1.78 eV, ε₁ is negative for one polarisation and positive for another, and that is the widest of several such stretches. But to count as hyperbolic it has to be larger in size than ε₂ in both, and no such range is 0.05 eV wide. Within that stretch it comes nearest at 1.32 eV, where ε is 17 + 2.3i along a, −17 + 18i along b and −12 + 30i along c."]}, "run_times": {"this_property": ["r²SCAN+rVV10 single point with independent-particle optics (16 atoms, 180 k-points, 90-point k-mesh for the optics, 237 bands, k·p interpolation between the k-points): 93 s on 16 vCPUs (AMD EPYC)."]}}